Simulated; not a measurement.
{"series": "on bare Ge(100), with buckled dimers (p(2×2)): ZrL₄ dissociates at its bond to L", "what_changes": "the ligand L", "about": "These values are gathered from the members' own records, and the series may have further members that aren't given here. A pair of members is compared in the methods that have both. The methods disagree on it if two put it in opposite orders, each by more than any stated margin, and it's otherwise too close to tell if one is within that margin. Signs are counted likewise. A percentage is null where the mean size is within the margin. Agreement between methods doesn't show that they're right.", "quantities": [{"quantity": "the barrier from the lowest earlier minimum on the surface to the saddle, in eV", "methods_and_checks": ["Plane-wave PAW DFT on slabs in the DFT code, with no zero-point terms. A learned potential proposed the structures, r²SCAN+rVV10 converged them, and any other method is a single point on those. This sort of step missed our check against measurements. Against 2 measured activation energies of water's and methanol's sticking on Si(001), with zero-point terms added, r²SCAN+rVV10 was off by 0.45 eV on average (123% of their mean size), and too low in each. On the same structures the error was 0.27 eV (74%) in HSE06-D3(BJ), 0.33 eV (92%) in rev-vdW-DF2, 0.15 eV (40%) in RPBE. An apparent activation energy of sticking is only a rough measure of the saddle's energy from the gas. No precursor was checked. RPBE has no dispersion term, so can put a state that dispersion binds, as it does a large adsorbed molecule, far too high. The methods' agreement is therefore also counted without it."], "members": [{"member": "Cl", "r²SCAN+rVV10": 0.25, "HSE06-D3(BJ)": 0.23, "rev-vdW-DF2": 0.3, "RPBE": 0.18}, {"member": "NMe₂", "note": "Its own record lists a doubt. Its saddle is very loose, or another motion's.", "r²SCAN+rVV10": 0.41, "HSE06-D3(BJ)": 0.31, "rev-vdW-DF2": 0.45, "RPBE": 0.52}], "agreement": {"margin": 0.03, "all methods but RPBE": {"on_each_member's_sign": {"agree": 2, "disagree": 0}, "on_each_pair's_order": {"agree": 1, "disagree": 0}}, "all methods": {"on_each_member's_sign": {"agree": 2, "disagree": 0}, "on_each_pair's_order": {"agree": 1, "disagree": 0}}, "HSE06-D3(BJ) against r²SCAN+rVV10": {"on_each_member's_sign": {"agree": 2, "disagree": 0}, "on_each_pair's_order": {"agree": 1, "disagree": 0}, "mean_difference": -0.06, "mean_absolute_difference_as_percent_of_the_mean_size": 18.2, "mean_absolute_difference_in_changes_between_members_as_percent_of_their_mean_size": 50.0}, "rev-vdW-DF2 against r²SCAN+rVV10": {"on_each_member's_sign": {"agree": 2, "disagree": 0}, "on_each_pair's_order": {"agree": 1, "disagree": 0}, "mean_difference": 0.045, "mean_absolute_difference_as_percent_of_the_mean_size": 13.6, "mean_absolute_difference_in_changes_between_members_as_percent_of_their_mean_size": 6.2}, "RPBE against r²SCAN+rVV10": {"on_each_member's_sign": {"agree": 2, "disagree": 0}, "on_each_pair's_order": {"agree": 1, "disagree": 0}, "mean_difference": 0.02, "mean_absolute_difference_as_percent_of_the_mean_size": 27.3, "mean_absolute_difference_in_changes_between_members_as_percent_of_their_mean_size": 112.5}}}, {"quantity": "the largest rise on the whole way from the reactants to the products, any desorption included, in eV", "methods_and_checks": ["Plane-wave PAW DFT on slabs in the DFT code, with no zero-point terms. A learned potential proposed the structures, r²SCAN+rVV10 converged them, and any other method is a single point on those. This sort of step missed our check against measurements. Against 2 measured activation energies of water's and methanol's sticking on Si(001), with zero-point terms added, r²SCAN+rVV10 was off by 0.45 eV on average (123% of their mean size), and too low in each. On the same structures the error was 0.27 eV (74%) in HSE06-D3(BJ), 0.33 eV (92%) in rev-vdW-DF2, 0.15 eV (40%) in RPBE. An apparent activation energy of sticking is only a rough measure of the saddle's energy from the gas. No precursor was checked. RPBE has no dispersion term, so can put a state that dispersion binds, as it does a large adsorbed molecule, far too high. The methods' agreement is therefore also counted without it."], "members": [{"member": "Cl", "r²SCAN+rVV10": 0.25, "HSE06-D3(BJ)": 0.23, "rev-vdW-DF2": 0.3, "RPBE": 0.18}, {"member": "NMe₂", "note": "Its own record lists a doubt. Its saddle is very loose, or another motion's.", "r²SCAN+rVV10": 0.41, "HSE06-D3(BJ)": 0.31, "rev-vdW-DF2": 0.45, "RPBE": 0.52}], "agreement": {"margin": 0.03, "all methods but RPBE": {"on_each_member's_sign": {"agree": 2, "disagree": 0}, "on_each_pair's_order": {"agree": 1, "disagree": 0}}, "all methods": {"on_each_member's_sign": {"agree": 2, "disagree": 0}, "on_each_pair's_order": {"agree": 1, "disagree": 0}}, "HSE06-D3(BJ) against r²SCAN+rVV10": {"on_each_member's_sign": {"agree": 2, "disagree": 0}, "on_each_pair's_order": {"agree": 1, "disagree": 0}, "mean_difference": -0.06, "mean_absolute_difference_as_percent_of_the_mean_size": 18.2, "mean_absolute_difference_in_changes_between_members_as_percent_of_their_mean_size": 50.0}, "rev-vdW-DF2 against r²SCAN+rVV10": {"on_each_member's_sign": {"agree": 2, "disagree": 0}, "on_each_pair's_order": {"agree": 1, "disagree": 0}, "mean_difference": 0.045, "mean_absolute_difference_as_percent_of_the_mean_size": 13.6, "mean_absolute_difference_in_changes_between_members_as_percent_of_their_mean_size": 6.2}, "RPBE against r²SCAN+rVV10": {"on_each_member's_sign": {"agree": 2, "disagree": 0}, "on_each_pair's_order": {"agree": 1, "disagree": 0}, "mean_difference": 0.02, "mean_absolute_difference_as_percent_of_the_mean_size": 27.3, "mean_absolute_difference_in_changes_between_members_as_percent_of_their_mean_size": 112.5}}}, {"quantity": "the saddle's energy from the gas, in eV", "methods_and_checks": ["Plane-wave PAW DFT on slabs in the DFT code, with no zero-point terms. A learned potential proposed the structures, r²SCAN+rVV10 converged them, and any other method is a single point on those. This sort of step missed our check against measurements. Against 2 measured activation energies of water's and methanol's sticking on Si(001), with zero-point terms added, r²SCAN+rVV10 was off by 0.45 eV on average (123% of their mean size), and too low in each. On the same structures the error was 0.27 eV (74%) in HSE06-D3(BJ), 0.33 eV (92%) in rev-vdW-DF2, 0.15 eV (40%) in RPBE. An apparent activation energy of sticking is only a rough measure of the saddle's energy from the gas. No precursor was checked. RPBE has no dispersion term, so can put a state that dispersion binds, as it does a large adsorbed molecule, far too high. The methods' agreement is therefore also counted without it."], "members": [{"member": "Cl", "r²SCAN+rVV10": -1.0, "HSE06-D3(BJ)": -1.26, "rev-vdW-DF2": -0.69, "RPBE": 0.11}, {"member": "NMe₂", "note": "Its own record lists a doubt. Its saddle is very loose, or another motion's.", "r²SCAN+rVV10": -2.71, "HSE06-D3(BJ)": -2.79, "rev-vdW-DF2": -1.95, "RPBE": 0.36}], "agreement": {"margin": 0.03, "all methods but RPBE": {"on_each_member's_sign": {"agree": 2, "disagree": 0}, "on_each_pair's_order": {"agree": 1, "disagree": 0}}, "all methods": {"on_each_member's_sign": {"agree": 0, "disagree": 2}, "on_each_pair's_order": {"agree": 0, "disagree": 1}}, "HSE06-D3(BJ) against r²SCAN+rVV10": {"on_each_member's_sign": {"agree": 2, "disagree": 0}, "on_each_pair's_order": {"agree": 1, "disagree": 0}, "mean_difference": -0.17, "mean_absolute_difference_as_percent_of_the_mean_size": 9.2, "mean_absolute_difference_in_changes_between_members_as_percent_of_their_mean_size": 10.5}, "rev-vdW-DF2 against r²SCAN+rVV10": {"on_each_member's_sign": {"agree": 2, "disagree": 0}, "on_each_pair's_order": {"agree": 1, "disagree": 0}, "mean_difference": 0.535, "mean_absolute_difference_as_percent_of_the_mean_size": 28.8, "mean_absolute_difference_in_changes_between_members_as_percent_of_their_mean_size": 26.3}, "RPBE against r²SCAN+rVV10": {"on_each_member's_sign": {"agree": 0, "disagree": 2}, "on_each_pair's_order": {"agree": 0, "disagree": 1}, "mean_difference": 2.09, "mean_absolute_difference_as_percent_of_the_mean_size": 112.7, "mean_absolute_difference_in_changes_between_members_as_percent_of_their_mean_size": 114.6}}}, {"quantity": "the adsorption energy, in eV", "methods_and_checks": ["Plane-wave PAW DFT on slabs in the DFT code, with no zero-point terms. A learned potential proposed the structures, r²SCAN+rVV10 converged them, and any other method is a single point on those. This sort of step missed our check against measurements. Against 2 measured activation energies of water's and methanol's sticking on Si(001), with zero-point terms added, r²SCAN+rVV10 was off by 0.45 eV on average (123% of their mean size), and too low in each. On the same structures the error was 0.27 eV (74%) in HSE06-D3(BJ), 0.33 eV (92%) in rev-vdW-DF2, 0.15 eV (40%) in RPBE. An apparent activation energy of sticking is only a rough measure of the saddle's energy from the gas. No precursor was checked. RPBE has no dispersion term, so can put a state that dispersion binds, as it does a large adsorbed molecule, far too high. The methods' agreement is therefore also counted without it."], "members": [{"member": "Cl", "r²SCAN+rVV10": -1.25, "HSE06-D3(BJ)": -1.49, "rev-vdW-DF2": -0.99, "RPBE": 0.18}, {"member": "NMe₂", "note": "Its own record lists a doubt.", "r²SCAN+rVV10": -3.12, "HSE06-D3(BJ)": -3.1, "rev-vdW-DF2": -2.41, "RPBE": -0.16}], "agreement": {"margin": 0.03, "all methods but RPBE": {"on_each_member's_sign": {"agree": 2, "disagree": 0}, "on_each_pair's_order": {"agree": 1, "disagree": 0}}, "all methods": {"on_each_member's_sign": {"agree": 1, "disagree": 1}, "on_each_pair's_order": {"agree": 1, "disagree": 0}}, "HSE06-D3(BJ) against r²SCAN+rVV10": {"on_each_member's_sign": {"agree": 2, "disagree": 0}, "on_each_pair's_order": {"agree": 1, "disagree": 0}, "mean_difference": -0.11, "mean_absolute_difference_as_percent_of_the_mean_size": 5.9, "mean_absolute_difference_in_changes_between_members_as_percent_of_their_mean_size": 13.9}, "rev-vdW-DF2 against r²SCAN+rVV10": {"on_each_member's_sign": {"agree": 2, "disagree": 0}, "on_each_pair's_order": {"agree": 1, "disagree": 0}, "mean_difference": 0.485, "mean_absolute_difference_as_percent_of_the_mean_size": 22.2, "mean_absolute_difference_in_changes_between_members_as_percent_of_their_mean_size": 24.1}, "RPBE against r²SCAN+rVV10": {"on_each_member's_sign": {"agree": 1, "disagree": 1}, "on_each_pair's_order": {"agree": 1, "disagree": 0}, "mean_difference": 2.19, "mean_absolute_difference_as_percent_of_the_mean_size": 100.5, "mean_absolute_difference_in_changes_between_members_as_percent_of_their_mean_size": 81.8}}}, {"quantity": "the reaction energy, in eV", "methods_and_checks": ["Plane-wave PAW DFT on slabs in the DFT code, with no zero-point terms. A learned potential proposed the structures, r²SCAN+rVV10 converged them, and any other method is a single point on those. This sort of step missed our check against measurements. Against 2 measured activation energies of water's and methanol's sticking on Si(001), with zero-point terms added, r²SCAN+rVV10 was off by 0.45 eV on average (123% of their mean size), and too low in each. On the same structures the error was 0.27 eV (74%) in HSE06-D3(BJ), 0.33 eV (92%) in rev-vdW-DF2, 0.15 eV (40%) in RPBE. An apparent activation energy of sticking is only a rough measure of the saddle's energy from the gas. No precursor was checked. RPBE has no dispersion term, so can put a state that dispersion binds, as it does a large adsorbed molecule, far too high. The methods' agreement is therefore also counted without it."], "members": [{"member": "Cl", "note": "In rev-vdW-DF2 and RPBE another of its products lies lower.", "r²SCAN+rVV10": -1.14, "HSE06-D3(BJ)": -1.34, "rev-vdW-DF2": -0.65, "RPBE": 0.42}, {"member": "NMe₂", "note": "Its own record lists a doubt.", "r²SCAN+rVV10": -2.9, "HSE06-D3(BJ)": -3.06, "rev-vdW-DF2": -2.15, "RPBE": 0.19}], "agreement": {"margin": 0.03, "all methods but RPBE": {"on_each_member's_sign": {"agree": 2, "disagree": 0}, "on_each_pair's_order": {"agree": 1, "disagree": 0}}, "all methods": {"on_each_member's_sign": {"agree": 0, "disagree": 2}, "on_each_pair's_order": {"agree": 1, "disagree": 0}}, "HSE06-D3(BJ) against r²SCAN+rVV10": {"on_each_member's_sign": {"agree": 2, "disagree": 0}, "on_each_pair's_order": {"agree": 1, "disagree": 0}, "mean_difference": -0.18, "mean_absolute_difference_as_percent_of_the_mean_size": 8.9, "mean_absolute_difference_in_changes_between_members_as_percent_of_their_mean_size": 2.3}, "rev-vdW-DF2 against r²SCAN+rVV10": {"on_each_member's_sign": {"agree": 2, "disagree": 0}, "on_each_pair's_order": {"agree": 1, "disagree": 0}, "mean_difference": 0.62, "mean_absolute_difference_as_percent_of_the_mean_size": 30.7, "mean_absolute_difference_in_changes_between_members_as_percent_of_their_mean_size": 14.8}, "RPBE against r²SCAN+rVV10": {"on_each_member's_sign": {"agree": 0, "disagree": 2}, "on_each_pair's_order": {"agree": 1, "disagree": 0}, "mean_difference": 2.32, "mean_absolute_difference_as_percent_of_the_mean_size": 115.1, "mean_absolute_difference_in_changes_between_members_as_percent_of_their_mean_size": 86.9}}}]}